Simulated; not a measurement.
{"formula": "La2Ir4AuGe3", "space_group": "P-4m2", "property": "optical response and colour of a metal", "method": {"name": "r²SCAN", "program": "dft", "known_error": "In our tests on 21 metals, its reflectance near 633 nm missed the measured one by 4 percentage points in the median, but by 19 to 28 in copper, TiN and AuAl₂, and in an earlier test by 38 in VN."}, "notes": ["The spectrum is that of independent particles, without local fields or spin–orbit coupling. The free electrons' damping isn't calculated, but taken as 0.1 eV. The transitions between bands are smeared by 0.1 eV, and their lifetimes, which would smooth peaks and dips, are left out.", "A reflectance is a flat surface's at normal incidence, and the colour is that of its mirror reflection in daylight. They and ε are means over polarisations. The film is free-standing and has that mean ε, and the sunlight is AM1.5G. The sphere is far smaller than the wavelength, and a value for a range is a mean over photon energy. The dip is the lowest clear local minimum from 390 to 750 nm, and its place is only rough.", "r²SCAN misplaces the f levels of La, so the transitions from or to them are unreliable.", "The lowest plasmon is taken as the first energy at which ε₁ rises through zero with an ε₂ under 2, or under 5 if that zero is sharp. The strongest peak of energy loss can lie far higher. Over 8 eV ε₁ often grazes zero, so the plasmon can be many eV wide, and another zero could have counted. Its energy hasn't been tested against measurement."], "values": {"unscreened_plasma_energy_of_free_electrons_eV": 3.24, "least_unscreened_plasma_energy_over_polarisations_eV": 1.85, "polarisation_of_plasmon_and_onset": "across c", "lowest_plasmon_eV": 14.36, "interband_onset_eV": null, "reflectance_percent": {"450 nm": 52, "550 nm": 48, "633 nm": 53, "650 nm": 54}, "permittivity_at_633_nm": {"ε1": -0.23, "ε2": 19}, "dip_in_reflectance": {"wavelength_nm": 560, "reflectance_percent": 47}, "interband_ε2": {"0.5 eV": 56, "0.75 eV": 32, "1 eV": 26, "1.25 eV": 34, "1.5 eV": 27, "2 eV": 18, "3 eV": 13, "5 eV": 8.3}, "plasmonic_quality_−ε1/ε2_at_633_nm": 0.01, "colour_CIELAB": {"L*": 75, "a*": 3, "b*": -1, "C*": 3}, "sunlight_absorbed_by_an_opaque_piece_percent": 45, "daylight_through_a_10_nm_film_percent": 26, "width_of_hyperbolic_range_eV": 0.0, "absorption_of_a_small_sphere_in_water_um2_per_um3": {"400 to 700 nm": 15, "700 to 1350 nm": 4.6}, "mean_interband_ε2_from_800_to_2500_nm": 33}, "structure": {"cell": {"a": 4.249, "c": 10.599}, "sites": [["La", "2g", 0, 0.5, 0.2525], ["Ir", "1a", 0, 0, 0], ["Ir", "1b", 0.5, 0.5, 0], ["Ir", "2g", 0, 0.5, 0.6478], ["Au", "1c", 0.5, 0.5, 0.5], ["Ge", "1d", 0, 0, 0.5], ["Ge", "2g", 0, 0.5, 0.8766]], "relaxed_in": "r²SCAN", "starting_structure": "a calculated one from the Alexandria database"}, "ground_state": {"method": "r²SCAN", "program": "dft", "energy_above_hull_meV_per_atom": 81, "magnetic_order": "none"}, "notes_on_the_results": {"notes": ["The free electrons' plasma energy is 3.24 eV (3.7 across c and 1.9 along c). The plasmon is given for light polarised across c, where the crystal conducts best. That polarisation's ε₁ first rises through zero at 0.85 eV, but with an ε₂ of 22 that is too damped to count as a plasmon. The lowest zero that is sharp, or has little loss, is the plasmon at 14.36 eV.", "Up to 8 eV, the mean ε₂ of the transitions between bands has a local peak of 35 at 1.3 eV. For light polarised across c, the ε₂ of the transitions between bands is already over 1 at 0.3 eV, the lowest energy that is looked at, so no onset is given. A clear window, in which it stays under 1 just above the plasmon, is looked for only where the plasmon lies under 5 eV.", "At 633 nm, by axis, ε is 0.50 + 20i across c and −1.7 + 16i along c.", "The absorption of a small sphere of it in water has no strong, clear peak between 0.5 and 5 eV, but rises to 49 μm² per μm³ by 5 eV. The sphere's plasmon needs ε₁ near −3.5 and a small ε₂.", "From 1.38 eV to 2.02 eV, ε₁ is negative for one polarisation and positive for another, and that is the widest of several such stretches. But to count as hyperbolic it has to be larger in size than ε₂ in both, and no such range is 0.05 eV wide. Within that stretch it comes nearest at 1.72 eV, where ε is 2.7 + 24i across c and −2.7 + 25i along c."]}, "run_times": {"this_property": ["r²SCAN single point with independent-particle optics (10 atoms, 294 k-points, 147-point k-mesh for the optics, 179 bands, k·p interpolation between the k-points): 1.9 min on 4 vCPUs (AMD EPYC)."]}}